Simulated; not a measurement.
{"formula": "InAlN2", "space_group": "I-42d", "property": "doping limits", "method": {"name": "r²SCAN supercells of the charged native defects, at one k-point, corrected for their size, and set against HSE06's band edges", "program": "VASP 6.6.1, with our DFT code for the band edges and the permittivity, and pydefect 0.10.1 for the correction", "known_error": "Where two crystals' limits differed by 0.75 eV or more, the one with the lower value had reached the higher measured carrier density in 26 of 26 p-type pairs, mostly against three oxides, and 36 of 47 n-type ones, and in wide gaps the limits can be too hopeful by 0.7 eV or more."}, "notes": ["The limits are from vacancies of In, Al and N; interstitial In, Al and N; the antisites N on Al, N on In, Al on N, In on N and In on Al. Net charges are in brackets, with any spin. With its electrons paired, each is taken at its usual charges, or, if it has none, at growing charges of both signs, up to one that is too great for it, and beyond 4 only as far as its ions' full charges lead. Unpaired electrons are tried where one of those states has a level for them. A listed state needn't be the defect's stable one anywhere in the gap, and at a high charge may include carriers that the host traps beside it. The supercell has 80 atoms, and its images lie 10.3 Å apart. There, at one mean-value k-point, away from Γ, VASP relaxed 103 defect structures with PBEsol, and then, with r²SCAN, each defect's best at each charge that it held. A relaxation stops, often at its first step in the second functional, once it is predicted to gain under 4 meV more in the first or 8 meV in the second, and that gain is counted. One that runs out of steps may have up to 50 meV left. The size correction (after Kumagai and Oba) uses a static permittivity of 10.1 to 10.4 by axis.", "A limit is the Fermi level at which the first of these native defects costs nothing, and says nothing of whether a dopant dissolves or is shallow.", "The remaining notes are on the crystal's structure and ground state.", "The gap in r²SCAN is typically 20 to 30% too narrow, by our tests."], "caution": "Some of these results are doubtful; see the notes after them.", "values": {"host_band_gap_eV": 2.54, "p_type_limit_above_valence_band_eV": 0.25, "n_type_limit_below_conduction_band_eV": -1.59, "growth_for_these_limits": "the one that needs the least gas"}, "structure": {"cell": {"a": 4.707, "c": 9.184}, "sites": [["In", "4a", 0, 0, 0], ["Al", "4b", 0, 0, 0.5], ["N", "8d", 0.2985, 0.25, 0.125]], "relaxed_in": "r²SCAN", "starting_structure": "a calculated one from the Alexandria database"}, "ground_state": {"method": "r²SCAN", "program": "our DFT code", "energy_above_hull_meV_per_atom": 35, "magnetic_order": "none"}, "notes_on_the_results": {"notes": ["Aligned by the mean electrostatic potential, HSE06's valence-band top lies 0.59 eV below r²SCAN's, and its conduction-band bottom 0.11 eV above r²SCAN's, whose gap is 1.84 eV with the supercell's settings. The chemical potentials are bounded by the crystal's competing phases, calculated in our DFT code with r²SCAN at 0 K, and by N₂ at 1000 K and 1 bar, with free energies from CODATA and the NIST-JANAF tables. Any lower form of its own formula is ignored. These energies put the crystal 35 meV per atom above its competing phases of other formulas, so it is taken as level with them, which narrows the chemical potentials' range or fixes them.", "p-type limit: 0.25 eV, counted from the valence-band top into the gap. With the Fermi level there, interstitial Al (3+) costs nothing. This is with chemical potentials, counted from the elements at 0 K, of 0.00 eV for In, −3.06 eV for Al and −0.20 eV for N, in equilibrium with elemental In, solid AlN from the Materials Project and solid InN from the Materials Project. By these energies the crystal can't form from N₂ at 1000 K and 1 bar (−1.03 eV for N), so the growth that needs the least of that gas is taken, whether or not it is the best. For p-type doping it is usually the worst.", "In that growth, with the Fermi level at the valence-band top, the formation energies, in the order in which the donors would pin it, are −0.75 eV for interstitial Al (3+), −0.54 eV for the N vacancy (3+), −0.13 eV for the N vacancy (2+, spin 1/2), 1.01 eV for In on N (4+), 1.63 eV for Al on N (4+), 1.33 eV for interstitial N (3+), 2.25 eV for Al on N (5+, spin 1/2), 0.46 eV for the N vacancy (+), 1.65 eV for interstitial In (3+), 3.31 eV for Al on N (6+), 1.45 eV for interstitial N (2+, spin 1/2), 2.40 eV for In on N (3+, spin 1/2), 3.18 eV for N on Al (3+, spin 1/2), 3.19 eV for Al on N (3+, spin 1/2), 5.08 eV for N on Al (4+), 4.31 eV for N on In (3+, spin 1/2), 6.36 eV for N on In (4+), 3.58 eV for interstitial In (2+, spin 1/2), 4.01 eV for In on N (2+, spin 1), 4.08 eV for N on Al (2+), 2.34 eV for interstitial N (+, spin 1), 4.96 eV for N on In (2+), 5.15 eV for Al on N (2+), 5.71 eV for interstitial In (+), 5.72 eV for N on In (+, spin 1/2) and 5.86 eV for In on N (+, spin 3/2). Where a defect costs more at a greater charge, by these energies it never takes that charge with the Fermi level in the gap. Interstitial Al (3+) has 4 N at 1.85 to 1.89 Å.", "n-type limit: −1.59 eV, counted from the conduction-band bottom into the gap, and so inside the band. Only with the Fermi level there would the In vacancy (3−) cost nothing. This is in the same growth.", "In that growth, with the Fermi level at the conduction-band bottom, the formation energies, in the order in which the acceptors would pin it, are 4.77 eV for the In vacancy (3−), 5.93 eV for the Al vacancy (3−), 4.89 eV for the In vacancy (2−, spin 1/2), 8.05 eV for interstitial N (3−), 5.74 eV for the Al vacancy (2−, spin 1/2), 6.86 eV for interstitial N (2−, spin 1/2), 7.93 eV for N on In (2−), 8.61 eV for N on Al (2−), 4.69 eV for interstitial N (−), 9.71 eV for In on N (2−), 12.05 eV for Al on N (2−), 6.97 eV for N on In (−, spin 1/2), 7.73 eV for N on Al (−, spin 1/2), 8.82 eV for In on N (−, spin 1/2) and 11.18 eV for Al on N (−, spin 1/2). Where a defect costs more at a greater charge, by these energies it never takes that charge with the Fermi level in the gap. Around the In vacancy (3−), its 4 nearest N (at first 2.16 Å away) move about 0.15 Å outwards.", "HSE06 often falls short in a gap this wide. DD-RSH-CAM, a hybrid whose exact exchange follows the crystal's screening in r²SCAN, puts the band edges 2.9 eV apart, by our DFT code and without spin–orbit coupling. With its edges in place of HSE06's, the same defects would give a p-type limit of 0.58 eV and an n-type limit of −1.56 eV. In our tests on four oxides and nitrides, published n-type limits lay within about 0.2 eV of DD-RSH-CAM's, and three p-type ones between the two hybrids'.", "In on N (6+) and In on N (5+) are left out, since each doesn't hold that charge here, and takes electrons from the valence band or from distant atoms. The N vacancy (3−), the N vacancy (−), the N vacancy (2−), N on Al (4−), N on Al (3−), N on In (4−), N on In (3−), Al on N (4−), Al on N (3−), In on N (4−), In on N (3−), In on Al (2−) and In on Al (−) are left out, since each doesn't hold that charge here, and gives electrons to the conduction band or to distant atoms. Whether a defect holds a charge was tested only in PBEsol or r²SCAN, so a state that is left out might be held with the Fermi level between r²SCAN's band edge and HSE06's. Both limits lie beyond r²SCAN's own band edges, so such a state could pin the Fermi level sooner. A hole or an electron in a wide orbital that is made of a band's own states is taken to move with that band's edge from r²SCAN to HSE06. The formation energies above include that change, which is 1.18 eV for N on Al (4+) and 1.18 eV for N on In (4+). Far inside a band, a charge state that wasn't calculated can form first. So may one that the defect doesn't hold at the band's edge. Such a limit can therefore be too hopeful, by up to about 1 eV.", "The remaining notes are on the crystal's structure and ground state.", "Another structure of this formula, one from the Materials Project in space group Pna2_1, lies 22 meV per atom below the crystal."]}, "run_times": {"this_property": ["Our DFT code, r²SCAN single point (8 atoms, 5×5×5 k-mesh): 5 s on 4 vCPUs (AMD EPYC).", "Our DFT code, HSE06 single point (8 atoms, 5×5×5 k-mesh): 16 s on 16 vCPUs (AMD EPYC).", "Our DFT code, r²SCAN single point with band energies (8 atoms, 6×6×6 k-mesh, bands at 4 k-points): 7 s on 4 vCPUs (AMD EPYC).", "Our DFT code, r²SCAN DFPT Γ-point phonons, permittivity and Born charges with their ground state (8 atoms, 128 k-points, further k-points of its own for the field's response): 21 s on 16 vCPUs (AMD EPYC).", "pydefect, finite-size charge corrections, 147 runs: 2 to 4 s each on 4 vCPUs, summing to 5.1 min.", "Our DFT code, r²SCAN DFPT permittivity and Born charges with their ground state (8 atoms, 128 k-points, further k-points of its own for the field's response): 26 s on 4 vCPUs (AMD EPYC).", "Our DFT code, RPA@r²SCAN dielectric matrix at one q-point with its ground state (8 atoms, 9 k-points, 913 empty bands, 150 eV screening cutoff): 19 s on 16 vCPUs (AMD EPYC).", "Our DFT code, DD-RSH-CAM single point (8 atoms, 5×5×5 k-mesh): 19 s on 16 vCPUs (AMD EPYC).", "Its runs, timed or not, include those on the perfect crystal, and any on an element, but not those behind its hull of competing phases."]}}